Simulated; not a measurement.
{"formula": "RhCu6Au", "space_group": "P4/mmm", "property": "orbital make-up of the electronic states", "method": {"name": "r²SCAN, with Löwdin's projections of the states", "program": "our DFT code", "known_error": "In our tests on 61 crystals, our DFT code and VASP agreed within 0.05 eV on a centre and 1 point on a share nine times in ten, but another choice of orbitals often changes a share by 10 to 60% of itself, and typically moves a centre by 0.1 eV, or by 0.3 for an early metal's d and 0.7 for a metal's p."}, "notes": ["Our DFT code projects the states on free atoms' orbitals, made orthogonal by Löwdin's method, and our own script averages over energy, so counts and shares are approximate.", "A shell's centre is the mean energy of the middle 80% of its filled states, over all its element's atoms, and its marks are the means around their 10% and 90% points. Its count includes its share of the bonds, so a formally empty shell has one too.", "Energies are from the Fermi level, and states are counted down to −12 eV. A shell may have gaps between its marks, so its centre is a mean and needn't be a level. Weight in a distant band can pull a mark far out, and the centre too.", "Densities of states are of both spins, and are converged to about 5%, except beside narrow peaks and in dips. Those at the Fermi level are averaged over about 0.1 eV, so beside a steep edge they take in its tail.", "The rest of the states lies in shells that aren't named, such as most elements' outer s, or in no orbital, as between the atoms. Most metals' empty p shells aren't projected on, so their neighbours' counts and shares take in part of that weight.", "These states are calculated without spin–orbit coupling, which would split Au 5d."], "values": {"filled_shells": {"Rh 4d": {"electrons_per_atom": 8.6, "centre_eV": -2.09, "lower_mark_eV": -4.5, "upper_mark_eV": -0.4}, "Cu 3d": {"electrons_per_atom": 9.8, "centre_eV": -2.56, "lower_mark_eV": -4.2, "upper_mark_eV": -1.3}, "Au 5d": {"electrons_per_atom": 9.7, "centre_eV": -5.11, "lower_mark_eV": -6.3, "upper_mark_eV": -2.2}}, "states_at_the_fermi_level_per_eV_per_atom": 0.43, "mean_states_per_eV_per_atom_in_ranges_from_the_fermi_level": {"−1.5 to 0 eV": 1.15, "−0.3 to 0 eV": 0.62, "0 to 0.3 eV": 0.35, "0 to 1.5 eV": 0.25}, "shares_at_the_fermi_level_percent": {"Cu 3d": 31, "Rh 4d": 29, "Au 5d": 2, "the rest": 38}, "states_at_the_fermi_level_per_eV_per_atom_of_its_element": {"Rh 4d": 1.0, "Cu 3d": 0.18, "Au 5d": 0.054}}, "structure": {"cell": {"a": 3.685, "c": 7.406}, "sites": [["Rh", "1a", 0, 0, 0], ["Cu", "1c", 0.5, 0.5, 0], ["Cu", "1d", 0.5, 0.5, 0.5], ["Cu", "4i", 0, 0.5, 0.2433], ["Au", "1b", 0, 0, 0.5]], "relaxed_in": "r²SCAN", "starting_structure": "a calculated one from the Alexandria database"}, "ground_state": {"method": "r²SCAN", "program": "our DFT code", "energy_above_hull_meV_per_atom": 7, "magnetic_order": "none"}, "notes_on_the_results": {"notes": ["Within 1.5 eV of the Fermi level the density of states, per eV and atom and averaged over about 0.1 eV, is highest (2.64) at the lower end of that range. Within 1.5 eV of the Fermi level it is lowest (0.18) at +0.80 eV."]}, "run_times": {"this_property": ["Our DFT code, r²SCAN single point with density of states (8 atoms, 500 k-points, 2,916-point k-mesh for the density of states): 21 s on 16 vCPUs (AMD EPYC)."]}}